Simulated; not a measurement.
{"material": "Rh₃Se₈ on 3C-SiC(110)", "family": "contacts to silicon carbide", "design": {"semiconductor": "3C-SiC", "face": "(110)", "contact": "Rh3Se8"}, "name": "Rh₃Se₈ on 3C-SiC(110)", "semiconductor": "3C-SiC", "semiconductor_face": "(110)", "contact": "Rh3Se8", "contact_structure": "relaxed from COD 9008145", "contact_space_group": "R-3", "spin": "none, so any magnetic order is left out", "terminating_element": null, "segregated_element": null, "method": "Periodic cells of alternating semiconductor and contact, each with two interfaces and its own orientation of the contact, which takes the strain. The learned potential PET-MAD chose each cell's endings and arrangement. Our DFT code then relaxed all but the semiconductor's middle in r²SCAN (PAW, 480 eV). A barrier joins r²SCAN's Fermi level to the bulk's HSE06 band edges through the electrostatic potential in that middle, with spin–orbit coupling in the valence edge. It and the interface energy are means of the cell's two interfaces. The interface energy is against the bulk semiconductor and the strained contact, whose strain energy is the learned potential's, at the chemical potentials given, which are in the middle of any range that is left free, and against the pure element for any added atoms. That with no reservoir has each cell at the potentials that favour it least, of those that the two crystals allow. A relaxation has settled once its forces are under 0.12 eV/Å and the next step promises under 0.03 eV, or once they are under 0.35 eV/Å and two steps have gained under 0.03 eV.", "check_against_measurements": {"summary": "This method failed its comparison with measurements on such contacts. Against 8 published barriers of cleanly laid or reacted contacts on bare 6H-SiC, it was 0.39 eV off (root mean square), and 0.18 eV too high on average. Seven more, on oxygen-covered 3C-SiC, were 0.71 eV too low. Over all 15, the difference between two contacts was 0.51 eV off, which is worse than the 0.41 eV of predicting none, and had the right sign in only 12 of 23 pairs that differ by 0.2 eV or more. Most compounds, and interface energies, are unchecked. The calculated gaps are 0.11 to 0.14 eV under the measured ones in Hara's thesis (Kyoto University). So these values are this method's, and aren't known to be a real contact's.", "properties": {}}, "notes": ["every interface is clean and at 0 K; the search lets the outer 3 to 4 Å of each crystal mix, which for a reactive metal can take up most or all of the contact, as that may be only 11 Å thick", "the search is short and can miss the lowest arrangement, and the barriers have no image lowering or band bending", "the k-mesh is shifted to leave out the zone's centre, so states at a band's very edge aren't sampled; a negative barrier means that the Fermi level lies in the band, and its size is rough", "VASP supplied the band edges' small steps from the k-mesh to the true extrema, and the spin–orbit shift"], "electron_barrier_eV": 0.57, "hole_barrier_eV": 1.65, "hse06_band_gap_eV": 2.22, "interface_energy_J_per_m2": 1.68, "interface_energy_with_no_reservoir_J_per_m2": 1.97, "values_are": "means over the cells", "cells_without_a_result": 0, "barrier_standard_error_eV": 0.19, "barrier_standard_error_is": "from the 0.27 eV by which such a contact's cells usually scatter", "chemical_potentials_against_the_elements_eV": {"Si": -0.36, "C": -0.36, "Rh": -0.84, "Se": -0.31}, "cells": [{"contact_face": "(11-20)", "contact_strains_percent": [3.5, 1.6], "area_angstrom2": 53.6, "formula": "C54Rh11Se26Si56", "electron_barrier_eV": 0.66, "hole_barrier_eV": 1.57, "interface_energy_J_per_m2": 1.62, "rough_electron_barriers_at_the_semiconductors_upper_and_lower_faces_from_the_field_in_its_middle_eV": [0.88, 0.43], "k_mesh": [4, 4, 1], "largest_force_eV_per_angstrom": 0.056, "relaxation_settled": true, "thickest_mixed_layer_angstrom": 0.0, "contact_atoms": 37, "contact_atoms_over_3.6_angstrom_from_the_semiconductors": 24, "structure_from_the_learned_potential": {"lattice_angstrom": [[6.157, 0.0, 0.0], [0.0, 8.707, 0.0], [1.05, -2.482, 35.765]], "species": ["Se", "Se", "Rh", "Se", "Se", "Se", "Se", "Se", "Rh", "Rh", "Se", "Si", "C", "Si", "C", "Si", "Si", "C", "C", "Si", "C", "Si", "Si", "C", "Si", "C", "C", "Si", "C", "C", "Si", "Si", "Si", "C", "Si", "C", "Si", "C", "Si", "C", "Si", "C", "Si", "C", "Si", "C", "Si", "C", "Si", "C", "Si", "C", "Si", "C", "Si", "C", "Si", "C", "Si", "C", "Si", "C", "Si", "C", "Si", "C", "Si", "C", "Si", "C", "Si", "C", "Si", "C", "Si", "C", "Si", "C", "Si", "C", "Si", "C", "Si", "C", "Si", "C", "Si", "C", "Si", "C", "Si", "C", "Si", "C", "Si", "C", "Si", "C", "Si", "C", "Si", "Si", "C", "C", "Si", "C", "C", "Si", "C", "Si", "Si", "Si", "C", "C", "C", "Si", "C", "C", "Si", "Si", "Si", "Se", "Rh", "Rh", "Se", "Se", "Se", "Se", "Se", "Rh", "Se", "Se", "Se", "Rh", "Rh", "Se", "Se", "Se", "Se", "Rh", "Se", "Se", "Se", "Se", "Rh", "Rh", "Se"], "cartesian_positions_angstrom": [[3.124, 6.92, -14.902], [0.031, 4.643, -14.733], [3.836, 0.306, -13.675], [1.557, 1.306, -13.688], [6.14, 7.991, -13.624], [1.458, 4.695, -12.88], [2.956, 7.528, -11.868], [4.789, 2.007, -11.798], [0.657, 6.764, -11.565], [1.206, 2.702, -11.499], [4.714, 5.481, -10.579], [2.691, 4.077, -10.211], [4.672, 1.002, -10.072], [0.102, 8.619, -10.072], [1.503, 1.135, -10.0], [3.032, 0.112, -10.006], [0.266, 4.122, -9.98], [1.509, 5.498, -9.938], [3.076, 3.246, -8.534], [4.622, 2.154, -8.516], [3.074, 7.652, -8.492], [1.543, 6.539, -8.457], [1.526, 2.124, -8.452], [0.014, 7.631, -8.437], [4.626, 6.63, -8.415], [6.145, 3.216, -8.402], [4.612, 5.44, -6.969], [3.075, 4.344, -6.974], [4.612, 1.088, -6.947], [1.547, 5.437, -6.926], [0.002, 4.352, -6.922], [0.0, 0.008, -6.911], [3.077, 0.008, -6.914], [1.543, 1.079, -6.898], [4.616, 6.529, -5.386], [3.083, 3.272, -5.41], [4.617, 2.179, -5.394], [3.081, 7.613, -5.391], [1.541, 6.524, -5.385], [6.154, 3.27, -5.384], [1.542, 2.182, -5.379], [6.155, 7.613, -5.386], [0.0, 0.0, -3.848], [4.618, 5.442, -3.848], [0.0, 4.354, -3.848], [4.618, 1.088, -3.848], [3.079, 0.0, -3.848], [1.539, 5.442, -3.848], [3.079, 4.354, -3.848], [1.539, 1.088, -3.848], [1.539, 2.177, -2.309], [0.0, 7.619, -2.309], [1.539, 6.531, -2.309], [0.0, 3.265, -2.309], [4.618, 2.177, -2.309], [3.079, 7.619, -2.309], [4.618, 6.531, -2.309], [3.079, 3.265, -2.309], [3.079, 4.354, -0.77], [1.539, 1.088, -0.77], [3.079, 0.0, -0.77], [1.539, 5.442, -0.77], [6.157, 4.354, -0.77], [4.618, 1.088, -0.77], [6.157, 0.0, -0.77], [4.618, 5.442, -0.77], [4.618, 6.531, 0.77], [3.079, 3.265, 0.77], [4.618, 2.177, 0.77], [3.079, 7.619, 0.77], [1.539, 6.531, 0.77], [0.0, 3.265, 0.77], [1.539, 2.177, 0.77], [0.0, 7.619, 0.77], [0.0, 0.0, 2.309], [4.618, 5.442, 2.309], [0.0, 4.354, 2.309], [4.618, 1.088, 2.309], [3.079, 0.0, 2.309], [1.539, 5.442, 2.309], [3.079, 4.354, 2.309], [1.539, 1.088, 2.309], [1.539, 2.177, 3.848], [0.0, 7.619, 3.848], [1.539, 6.531, 3.848], [0.0, 3.265, 3.848], [4.618, 2.177, 3.848], [3.079, 7.619, 3.848], [4.618, 6.531, 3.848], [3.079, 3.265, 3.848], [3.08, 4.36, 5.378], [1.539, 1.078, 5.375], [3.083, -0.007, 5.396], [1.536, 5.448, 5.382], [-0.002, 4.351, 5.397], [4.618, 1.085, 5.398], [-0.004, 0.002, 5.383], [4.621, 5.446, 5.408], [1.542, 2.177, 6.901], [3.082, 3.26, 6.895], [1.543, 6.539, 6.92], [4.611, 2.178, 6.942], [3.093, 7.613, 6.942], [6.15, 3.258, 6.938], [4.615, 6.52, 6.97], [6.144, 7.617, 6.955], [1.53, 5.414, 8.385], [6.143, 0.114, 8.383], [1.559, 1.045, 8.394], [3.062, 4.326, 8.436], [3.08, 8.673, 8.519], [0.03, 4.312, 8.532], [4.597, 1.129, 8.546], [4.627, 5.432, 8.549], [3.013, 3.284, 9.932], [1.619, 2.102, 9.955], [0.143, 3.218, 10.031], [2.999, 7.581, 10.032], [1.732, 6.214, 10.042], [4.633, 2.354, 10.12], [4.357, 6.383, 10.17], [0.07, 7.732, 10.537], [1.878, 4.388, 11.471], [2.152, 0.316, 11.494], [4.36, 1.168, 12.02], [4.207, 4.993, 12.026], [1.174, 2.182, 12.742], [1.026, 5.571, 13.598], [2.573, 7.536, 13.717], [4.835, 6.548, 13.83], [2.488, 2.173, 14.714], [5.638, 8.625, 14.871], [5.6, 3.348, 15.751], [1.827, -0.011, 15.808], [1.8, 4.34, 15.774], [4.138, 5.248, 15.755], [4.177, 0.039, 16.781], [1.142, 6.521, 16.894], [1.065, 1.132, 17.884], [4.888, 2.165, 17.885], [2.54, 3.211, 17.881], [2.468, 6.52, 18.856], [5.607, 4.336, 18.966], [5.621, 7.77, 20.062], [1.785, 4.364, 19.967], [1.81, -0.024, 19.976], [4.165, 0.971, 20.002]]}, "structure_relaxed_in_r2scan": {"lattice_angstrom": [[6.157, 0.0, 0.0], [0.0, 8.707, 0.0], [1.075, -2.451, 35.763]], "species": ["Se", "Se", "Rh", "Se", "Se", "Se", "Se", "Se", "Rh", "Rh", "Se", "Si", "C", "Si", "C", "Si", "Si", "C", "C", "Si", "C", "Si", "Si", "C", "Si", "C", "C", "Si", "C", "C", "Si", "Si", "Si", "C", "Si", "C", "Si", "C", "Si", "C", "Si", "C", "Si", "C", "Si", "C", "Si", "C", "Si", "C", "Si", "C", "Si", "C", "Si", "C", "Si", "C", "Si", "C", "Si", "C", "Si", "C", "Si", "C", "Si", "C", "Si", "C", "Si", "C", "Si", "C", "Si", "C", "Si", "C", "Si", "C", "Si", "C", "Si", "C", "Si", "C", "Si", "C", "Si", "C", "Si", "C", "Si", "C", "Si", "C", "Si", "C", "Si", "C", "Si", "Si", "C", "C", "Si", "C", "C", "Si", "C", "Si", "Si", "Si", "C", "C", "C", "Si", "C", "C", "Si", "Si", "Si", "Se", "Rh", "Rh", "Se", "Se", "Se", "Se", "Se", "Rh", "Se", "Se", "Se", "Rh", "Rh", "Se", "Se", "Se", "Se", "Rh", "Se", "Se", "Se", "Se", "Rh", "Rh", "Se"], "cartesian_positions_angstrom": [[3.08, 6.909, -14.924], [0.007, 4.62, -14.719], [3.787, 0.303, -13.681], [1.538, 1.311, -13.672], [6.12, 7.996, -13.62], [1.462, 4.677, -12.886], [2.941, 7.529, -11.88], [4.784, 2.015, -11.798], [0.664, 6.768, -11.594], [1.234, 2.698, -11.491], [4.712, 5.5, -10.6], [2.682, 4.073, -10.208], [4.686, 0.993, -10.076], [0.117, 8.603, -10.076], [1.514, 1.123, -9.988], [3.042, 0.114, -9.992], [0.266, 4.119, -9.998], [1.499, 5.514, -9.949], [3.076, 3.247, -8.527], [4.629, 2.15, -8.52], [3.08, 7.651, -8.487], [1.542, 6.544, -8.454], [1.526, 2.125, -8.456], [0.014, 7.631, -8.432], [4.631, 6.626, -8.408], [6.149, 3.222, -8.41], [4.615, 5.443, -6.962], [3.078, 4.347, -6.971], [4.613, 1.092, -6.945], [1.548, 5.439, -6.925], [0.003, 4.354, -6.926], [0.0, 0.01, -6.912], [3.08, 0.009, -6.915], [1.544, 1.082, -6.897], [4.618, 6.531, -5.387], [3.082, 3.273, -5.406], [4.617, 2.181, -5.396], [3.081, 7.614, -5.39], [1.542, 6.523, -5.386], [6.156, 3.272, -5.385], [1.542, 2.183, -5.38], [6.157, 7.615, -5.383], [0.0, 0.0, -3.848], [4.618, 5.442, -3.848], [0.0, 4.354, -3.848], [4.618, 1.088, -3.848], [3.079, 0.0, -3.848], [1.539, 5.442, -3.848], [3.079, 4.354, -3.848], [1.539, 1.088, -3.848], [1.539, 2.177, -2.309], [0.0, 7.619, -2.309], [1.539, 6.531, -2.309], [0.0, 3.265, -2.309], [4.618, 2.177, -2.309], [3.079, 7.619, -2.309], [4.618, 6.531, -2.309], [3.079, 3.265, -2.309], [3.079, 4.354, -0.77], [1.539, 1.088, -0.77], [3.079, 0.0, -0.77], [1.539, 5.442, -0.77], [6.157, 4.354, -0.77], [4.618, 1.088, -0.77], [6.157, 0.0, -0.77], [4.618, 5.442, -0.77], [4.618, 6.531, 0.77], [3.079, 3.265, 0.77], [4.618, 2.177, 0.77], [3.079, 7.619, 0.77], [1.539, 6.531, 0.77], [0.0, 3.265, 0.77], [1.539, 2.177, 0.77], [0.0, 7.619, 0.77], [0.0, 0.0, 2.309], [4.618, 5.442, 2.309], [0.0, 4.354, 2.309], [4.618, 1.088, 2.309], [3.079, 0.0, 2.309], [1.539, 5.442, 2.309], [3.079, 4.354, 2.309], [1.539, 1.088, 2.309], [1.539, 2.177, 3.848], [0.0, 7.619, 3.848], [1.539, 6.531, 3.848], [0.0, 3.265, 3.848], [4.618, 2.177, 3.848], [3.079, 7.619, 3.848], [4.618, 6.531, 3.848], [3.079, 3.265, 3.848], [3.081, 4.36, 5.381], [1.542, 1.081, 5.374], [3.086, -0.009, 5.398], [1.537, 5.448, 5.379], [-0.001, 4.351, 5.401], [4.619, 1.085, 5.394], [-0.003, 0.001, 5.386], [4.622, 5.444, 5.405], [1.542, 2.177, 6.904], [3.086, 3.259, 6.896], [1.545, 6.537, 6.922], [4.614, 2.175, 6.942], [3.094, 7.612, 6.937], [6.151, 3.259, 6.937], [4.616, 6.518, 6.97], [6.145, 7.616, 6.949], [1.534, 5.409, 8.387], [6.15, 0.102, 8.385], [1.56, 1.043, 8.395], [3.064, 4.325, 8.438], [3.08, 8.666, 8.518], [0.037, 4.307, 8.534], [4.601, 1.124, 8.54], [4.629, 5.426, 8.55], [3.021, 3.282, 9.938], [1.628, 2.087, 9.958], [0.151, 3.222, 10.044], [2.998, 7.583, 10.035], [1.735, 6.204, 10.049], [4.642, 2.34, 10.108], [4.362, 6.395, 10.167], [0.078, 7.742, 10.552], [1.874, 4.382, 11.472], [2.149, 0.307, 11.514], [4.326, 1.193, 12.046], [4.192, 4.981, 12.036], [1.161, 2.174, 12.765], [1.012, 5.553, 13.582], [2.546, 7.547, 13.692], [4.827, 6.601, 13.804], [2.491, 2.179, 14.711], [5.659, 8.648, 14.892], [5.58, 3.372, 15.75], [1.833, -0.004, 15.818], [1.771, 4.342, 15.761], [4.128, 5.278, 15.716], [4.174, 0.051, 16.769], [1.135, 6.523, 16.885], [1.065, 1.168, 17.875], [4.878, 2.187, 17.875], [2.527, 3.219, 17.872], [2.464, 6.539, 18.858], [5.614, 4.363, 18.97], [5.617, 7.788, 20.056], [1.772, 4.377, 19.954], [1.802, 0.006, 19.963], [4.159, 0.988, 19.985]]}}, {"contact_face": "(01-12)", "contact_strains_percent": [2.2, 1.6], "area_angstrom2": 53.6, "formula": "C46Rh11Se26Si49", "electron_barrier_eV": 0.49, "hole_barrier_eV": 1.73, "interface_energy_J_per_m2": 1.75, "rough_electron_barriers_at_the_semiconductors_upper_and_lower_faces_from_the_field_in_its_middle_eV": [0.7, 0.28], "k_mesh": [4, 4, 1], "largest_force_eV_per_angstrom": 0.101, "relaxation_settled": true, "thickest_mixed_layer_angstrom": 1.2, "contact_atoms": 37, "contact_atoms_over_3.6_angstrom_from_the_semiconductors": 23, "structure_from_the_learned_potential": {"lattice_angstrom": [[6.157, 0.0, 0.0], [0.0, 8.707, 0.0], [1.959, -2.178, 32.837]], "species": ["Se", "Se", "Se", "Se", "Rh", "Se", "Se", "Se", "Rh", "Si", "Rh", "Se", "Si", "Si", "C", "C", "Si", "C", "Si", "C", "Si", "C", "Si", "Si", "C", "C", "Si", "Si", "C", "Si", "C", "Si", "C", "Si", "C", "Si", "C", "Si", "C", "Si", "C", "Si", "C", "Si", "C", "Si", "C", "Si", "C", "Si", "C", "Si", "C", "Si", "C", "Si", "C", "Si", "C", "Si", "C", "Si", "C", "Si", "C", "Si", "C", "Si", "C", "Si", "C", "Si", "C", "Si", "C", "Si", "C", "Si", "C", "Si", "C", "Si", "C", "Si", "C", "Si", "C", "Si", "C", "Si", "C", "Si", "C", "C", "Si", "Si", "Si", "C", "C", "C", "C", "C", "Si", "Si", "Si", "Si", "Se", "Rh", "Se", "Rh", "Se", "Se", "Se", "Se", "Rh", "Se", "Se", "Se", "Rh", "Rh", "Se", "Se", "Se", "Se", "Rh", "Se", "Se", "Se", "Se", "Rh", "Rh", "Se"], "cartesian_positions_angstrom": [[6.11, 4.585, -13.417], [2.902, 6.768, -13.353], [4.535, 1.432, -12.256], [3.209, 3.392, -12.219], [0.538, 6.811, -12.147], [4.426, 6.665, -11.367], [1.533, 1.137, -10.595], [1.578, 5.397, -10.373], [3.862, 0.223, -10.188], [6.084, 8.273, -10.175], [3.905, 4.732, -10.021], [5.944, 3.442, -8.945], [4.321, 1.86, -8.581], [1.692, 2.156, -8.57], [3.103, 3.283, -8.482], [0.016, 7.495, -8.472], [1.632, 6.608, -8.444], [3.16, 7.662, -8.454], [4.547, 6.452, -8.43], [1.525, 1.094, -7.01], [6.149, 8.676, -6.98], [1.577, 5.44, -6.942], [3.093, 4.317, -6.938], [3.089, -0.024, -6.933], [4.622, 1.055, -6.916], [4.597, 5.44, -6.848], [6.146, 4.468, -6.821], [4.609, 6.552, -5.357], [3.077, 3.247, -5.391], [4.616, 2.163, -5.399], [3.067, 7.628, -5.377], [1.547, 6.536, -5.377], [6.164, 3.254, -5.413], [1.544, 2.164, -5.41], [6.165, 7.622, -5.404], [0.0, 0.0, -3.848], [4.618, 5.442, -3.848], [0.0, 4.354, -3.848], [4.618, 1.088, -3.848], [3.079, 0.0, -3.848], [1.539, 5.442, -3.848], [3.079, 4.354, -3.848], [1.539, 1.088, -3.848], [1.539, 2.177, -2.309], [0.0, 7.619, -2.309], [1.539, 6.531, -2.309], [0.0, 3.265, -2.309], [4.618, 2.177, -2.309], [3.079, 7.619, -2.309], [4.618, 6.531, -2.309], [3.079, 3.265, -2.309], [3.079, 4.354, -0.77], [1.539, 1.088, -0.77], [3.079, 0.0, -0.77], [1.539, 5.442, -0.77], [6.157, 4.354, -0.77], [4.618, 1.088, -0.77], [6.157, 0.0, -0.77], [4.618, 5.442, -0.77], [4.618, 6.531, 0.77], [3.079, 3.265, 0.77], [4.618, 2.177, 0.77], [3.079, 7.619, 0.77], [1.539, 6.531, 0.77], [0.0, 3.265, 0.77], [1.539, 2.177, 0.77], [0.0, 7.619, 0.77], [0.0, 0.0, 2.309], [4.618, 5.442, 2.309], [0.0, 4.354, 2.309], [4.618, 1.088, 2.309], [3.079, 0.0, 2.309], [1.539, 5.442, 2.309], [3.079, 4.354, 2.309], [1.539, 1.088, 2.309], [1.539, 2.177, 3.848], [0.0, 7.619, 3.848], [1.539, 6.531, 3.848], [0.0, 3.265, 3.848], [4.618, 2.177, 3.848], [3.079, 7.619, 3.848], [4.618, 6.531, 3.848], [3.079, 3.265, 3.848], [3.081, 4.341, 5.424], [1.547, 1.084, 5.386], [3.083, 0.005, 5.38], [1.543, 5.44, 5.426], [-0.004, 4.35, 5.39], [4.614, 1.08, 5.364], [-0.002, 0.01, 5.372], [4.61, 5.436, 5.387], [1.532, 6.642, 6.868], [0.016, 3.209, 6.878], [6.136, 7.63, 6.895], [4.626, 2.124, 6.92], [4.614, 6.528, 6.93], [1.539, 2.141, 6.946], [3.086, 7.65, 6.956], [3.077, 3.246, 6.984], [4.669, 5.473, 8.412], [4.638, 1.132, 8.465], [1.474, 1.0, 8.478], [5.93, 4.098, 8.473], [3.118, 0.087, 8.507], [6.043, 8.62, 8.528], [3.445, 4.087, 8.661], [1.471, 5.544, 9.026], [4.899, 2.678, 9.992], [1.31, 2.236, 10.017], [5.499, 6.762, 10.016], [3.291, 7.668, 10.448], [4.85, 4.639, 11.396], [0.2, 7.954, 12.07], [4.923, 1.166, 12.242], [2.727, 4.576, 12.51], [0.352, 4.538, 13.242], [3.365, 6.678, 13.446], [1.924, 1.381, 14.272], [5.733, 6.745, 14.304], [5.722, 2.364, 14.324], [3.392, 3.285, 14.414], [1.905, 6.771, 15.327], [5.001, 0.192, 15.386], [5.048, 5.562, 16.391], [2.64, 0.187, 16.409], [0.26, 3.572, 16.408], [0.3, 0.215, 17.407], [3.363, 2.314, 17.535], [1.882, 5.812, 18.59], [5.717, 2.378, 18.469], [5.707, 6.755, 18.491], [3.354, 7.729, 18.53]]}, "structure_relaxed_in_r2scan": {"lattice_angstrom": [[6.157, 0.0, 0.0], [0.0, 8.707, 0.0], [1.976, -2.115, 32.861]], "species": ["Se", "Se", "Se", "Se", "Rh", "Se", "Se", "Se", "Rh", "Si", "Rh", "Se", "Si", "Si", "C", "C", "Si", "C", "Si", "C", "Si", "C", "Si", "Si", "C", "C", "Si", "Si", "C", "Si", "C", "Si", "C", "Si", "C", "Si", "C", "Si", "C", "Si", "C", "Si", "C", "Si", "C", "Si", "C", "Si", "C", "Si", "C", "Si", "C", "Si", "C", "Si", "C", "Si", "C", "Si", "C", "Si", "C", "Si", "C", "Si", "C", "Si", "C", "Si", "C", "Si", "C", "Si", "C", "Si", "C", "Si", "C", "Si", "C", "Si", "C", "Si", "C", "Si", "C", "Si", "C", "Si", "C", "Si", "C", "C", "Si", "Si", "Si", "C", "C", "C", "C", "C", "Si", "Si", "Si", "Si", "Se", "Rh", "Se", "Rh", "Se", "Se", "Se", "Se", "Rh", "Se", "Se", "Se", "Rh", "Rh", "Se", "Se", "Se", "Se", "Rh", "Se", "Se", "Se", "Se", "Rh", "Rh", "Se"], "cartesian_positions_angstrom": [[6.098, 4.539, -13.449], [2.914, 6.715, -13.323], [4.505, 1.394, -12.278], [3.183, 3.359, -12.237], [0.515, 6.787, -12.129], [4.396, 6.687, -11.36], [1.541, 1.14, -10.601], [1.575, 5.371, -10.377], [3.86, 0.203, -10.196], [6.103, 8.291, -10.176], [3.893, 4.734, -10.051], [5.95, 3.452, -8.963], [4.327, 1.848, -8.603], [1.716, 2.162, -8.574], [3.122, 3.3, -8.486], [0.016, 7.489, -8.477], [1.629, 6.605, -8.438], [3.156, 7.66, -8.45], [4.538, 6.441, -8.426], [1.526, 1.098, -7.008], [6.143, 8.674, -6.987], [1.582, 5.439, -6.938], [3.103, 4.317, -6.936], [3.094, -0.02, -6.938], [4.622, 1.059, -6.92], [4.607, 5.441, -6.84], [6.15, 4.464, -6.822], [4.612, 6.554, -5.36], [3.08, 3.249, -5.385], [4.619, 2.164, -5.405], [3.068, 7.631, -5.374], [1.549, 6.536, -5.381], [6.167, 3.257, -5.406], [1.547, 2.166, -5.412], [6.167, 7.626, -5.402], [0.0, 0.0, -3.848], [4.618, 5.442, -3.848], [0.0, 4.354, -3.848], [4.618, 1.088, -3.848], [3.079, 0.0, -3.848], [1.539, 5.442, -3.848], [3.079, 4.354, -3.848], [1.539, 1.088, -3.848], [1.539, 2.177, -2.309], [0.0, 7.619, -2.309], [1.539, 6.531, -2.309], [0.0, 3.265, -2.309], [4.618, 2.177, -2.309], [3.079, 7.619, -2.309], [4.618, 6.531, -2.309], [3.079, 3.265, -2.309], [3.079, 4.354, -0.77], [1.539, 1.088, -0.77], [3.079, 0.0, -0.77], [1.539, 5.442, -0.77], [6.157, 4.354, -0.77], [4.618, 1.088, -0.77], [6.157, 0.0, -0.77], [4.618, 5.442, -0.77], [4.618, 6.531, 0.77], [3.079, 3.265, 0.77], [4.618, 2.177, 0.77], [3.079, 7.619, 0.77], [1.539, 6.531, 0.77], [0.0, 3.265, 0.77], [1.539, 2.177, 0.77], [0.0, 7.619, 0.77], [0.0, 0.0, 2.309], [4.618, 5.442, 2.309], [0.0, 4.354, 2.309], [4.618, 1.088, 2.309], [3.079, 0.0, 2.309], [1.539, 5.442, 2.309], [3.079, 4.354, 2.309], [1.539, 1.088, 2.309], [1.539, 2.177, 3.848], [0.0, 7.619, 3.848], [1.539, 6.531, 3.848], [0.0, 3.265, 3.848], [4.618, 2.177, 3.848], [3.079, 7.619, 3.848], [4.618, 6.531, 3.848], [3.079, 3.265, 3.848], [3.08, 4.342, 5.427], [1.548, 1.086, 5.38], [3.082, 0.004, 5.385], [1.542, 5.441, 5.419], [-0.005, 4.351, 5.395], [4.613, 1.082, 5.362], [-0.001, 0.012, 5.374], [4.609, 5.436, 5.381], [1.528, 6.632, 6.872], [0.013, 3.212, 6.878], [6.137, 7.628, 6.884], [4.627, 2.125, 6.925], [4.616, 6.528, 6.925], [1.533, 2.135, 6.949], [3.083, 7.647, 6.952], [3.079, 3.245, 6.982], [4.682, 5.485, 8.418], [4.63, 1.122, 8.457], [1.46, 0.981, 8.482], [5.94, 4.095, 8.484], [3.11, 0.08, 8.506], [6.03, 8.594, 8.527], [3.457, 4.087, 8.668], [1.469, 5.57, 9.053], [4.882, 2.676, 10.002], [1.28, 2.248, 9.983], [5.503, 6.75, 10.034], [3.305, 7.67, 10.46], [4.874, 4.627, 11.36], [0.215, 7.97, 12.075], [4.895, 1.154, 12.276], [2.771, 4.58, 12.515], [0.35, 4.536, 13.233], [3.384, 6.674, 13.443], [1.925, 1.427, 14.274], [5.756, 6.735, 14.299], [5.75, 2.378, 14.34], [3.422, 3.3, 14.426], [1.914, 6.788, 15.308], [5.007, 0.207, 15.389], [5.05, 5.569, 16.379], [2.654, 0.198, 16.396], [0.274, 3.586, 16.432], [0.297, 0.227, 17.402], [3.35, 2.318, 17.534], [1.862, 5.84, 18.614], [5.713, 2.398, 18.476], [5.694, 6.761, 18.503], [3.362, 7.732, 18.539]]}}], "notes_on_the_results": {"notes": ["the search could add or remove atoms at the chemical potentials given, as if from a reservoir, and the interface energy includes what that gained; had the two crystals been their only source, with pure elements left over, the same cells would give 1.97 J/m², or less if those elements reacted in turn"]}, "run_times": ["structure search with the learned potential PET-MAD, 2 runs (132 to 147 atoms): 487 to 598 s each on 16 vCPUs (AMD EPYC, Intel Xeon).", "r²SCAN relaxation in our DFT code, 2 runs (132 to 147 atoms): 114 to 232 s each on 16 vCPUs (Intel Xeon).", "r²SCAN single point in our DFT code (147 atoms): 398 s on 16 vCPUs (Intel Xeon).", "r²SCAN single point in our DFT code (132 atoms): 133 s on 16 vCPUs (Intel Xeon)."]}